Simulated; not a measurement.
{"formula": "TiSe2", "space_group": "P-3m1", "property": "relaxed structure and ground state", "method": {"name": "MS2", "program": "VASP 6.6.1", "in_general": "The crystal is relaxed with density functional theory in VASP, a plane-wave PAW code, using MS2, a meta-GGA functional, with spin. DFT starts from a learned potential's guess (PET-MAD or PET-OMat) where that lies near the starting structure, and from the starting structure too where the guess goes far. A few collinear magnetic orders are tried wherever a moment survives, and the relaxation keeps the starting symmetry unless such an order lowers it. All this is at 0 K, for perfectly ordered crystals, without zero-point energy, spin–orbit coupling, a Hubbard U or long-range dispersion forces. VASP gives the energies, forces and stresses, and our own optimiser moves the atoms and the cell, with the stress corrected for the finite cutoff. In our tests, runs on one structure settled in states up to 0.17 eV per atom apart, and volumes were up to 8% too small."}, "values": {"volume_Å3_per_atom": 23.05, "density_g_per_cm3": 4.94, "formation_energy_eV_per_atom": -1.193, "band_gap_eV": 0.0, "magnetic_order": "none"}, "structure": {"cell": {"a": 3.539, "c": 6.376}, "sites": [["Ti", "1a", 0, 0, 0], ["Se", "2d", "1/3", "2/3", 0.2395]], "relaxed_in": "MS2", "starting_structure": "a measured one from the Crystallography Open Database", "before_relaxation": {"space_group": "P-3m1", "cell": {"a": 3.548, "c": 5.998}, "sites": [["Ti", "1a", 0, 0, 0], ["Se", "2d", "1/3", "2/3", 0.25]]}}, "measured": ["Measured at an unlisted temperature: a = 3.548 Å and c = 5.998 Å (Angewandte Chemie (German Edition) 60, 68, 1948; COD 1537860). The relaxed volume is 5.8% larger. In the measured cell, the relaxed fractional coordinates put every atom within 0.07 Å of its measured place."], "notes_on_the_results": {"notes": ["Relaxed TiSe₂: space group P-3m1, 3 atoms in the primitive cell, 23.05 Å³ per atom, 4.94 g/cm³", "Neighbours: Ti has 6 Se at 2.55 Å [TiSe₆ octahedron]. Se has 3 Ti at 2.55 Å. The shortest Ti–Ti distance is 3.54 Å.", "The strongest bonds, judged by their lengths, form layers, and the shortest contact between those is Se–Se at 3.90 Å.", "Formation energy: −1.193 eV per atom, from hcp Ti (space group P6_3/mmc) and trigonal Se (space group P3_121).", "Magnetism: no moments. No lower state came from starting with parallel spins.", "Band gap (MS2): none, as the valence and conduction bands overlap, by at least 0.35 eV. The density of states at the Fermi level, averaged over about 0.1 eV, is 0.19 per eV per atom."]}, "run_times": {"this_calculation": ["VASP, MS2 single point, 3 runs (3 atoms, light settings): from 32 s (405 k-points) to 61 s (75 k-points, spin-polarised) on 4 vCPUs, summing to 2.4 min.", "The learned potential PET-OMat, finite-difference Hessian to precondition DFT's relaxation, 2 runs (3 atoms): 9 to 12 s each on 4 vCPUs (AMD EPYC).", "VASP, MS2 relaxation (3 atoms, 375 k-points, 4 steps): 2.4 min on 4 vCPUs (AMD EPYC).", "VASP, MS2 relaxation (3 atoms, 1,944 k-points, 4 steps): 3.2 min on 16 vCPUs (AMD EPYC).", "VASP, MS2 single point with band energies (3 atoms, 726 k-points, bands at 909 k-points): 11 min on 4 vCPUs (Intel Xeon).", "Together these used 1.9 vCPU-hours."]}}